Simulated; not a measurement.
{"formula": "CdZnO2", "space_group": "Pna2_1", "property": "point defect", "of": {"defect": "Al on Zn's site"}, "method": {"name": "HSE06 supercell at one k-point, with the atoms held where r²SCAN left them after a search in PBEsol, and corrected for its size", "program": "VASP 6.6.1, with our DFT code for the band gap and the permittivities, and pydefect 0.10.1 for the correction"}, "notes": ["Only the nearest neighbours are listed, so longer bonds may be left out.", "A shallow level's depth isn't the hybrid's own, since the model takes its mass and permittivity from the study in r²SCAN.", "The remaining notes are on the crystal's structure and ground state.", "The gap of an oxide of Zn, Cd, In or tetravalent Sn in r²SCAN is often half the real one."], "caution": "Some of these results are doubtful; see the notes after them.", "structure": {"cell": {"a": 5.896, "b": 6.891, "c": 5.452}, "sites": [["Cd", "4a", 0.0898, 0.1229, 0], ["Zn", "4a", 0.0765, 0.6266, 0.0028], ["O", "4a", 0.0614, 0.6076, 0.3634], ["O", "4a", 0.1004, 0.1423, 0.4069]], "relaxed_in": "r²SCAN", "starting_structure": "a calculated one from the Alexandria database"}, "values": {"host_band_gap_eV": 1.6, "stable_charges": [1, 0], "transition_levels": [{"charges": "+1/0", "above_valence_band_eV": 1.58, "below_conduction_band_eV": 0.02, "kind": "shallow donor"}]}, "ground_state": {"method": "r²SCAN", "program": "our DFT code", "energy_above_hull_meV_per_atom": 41, "magnetic_order": "none"}, "notes_on_the_results": {"notes": ["Charges from +1 to −1 were calculated, in a supercell of 64 atoms whose images lie 10.6 Å apart. There, at one mean-value k-point, away from Γ, VASP relaxed ten defect structures with PBEsol, and then, with r²SCAN, the best at each charge that the defect held. A relaxation stops, often at its first step in the second functional, once it is predicted to gain under 4 meV more in the first or 8 meV in the second, and that gain is counted. One that runs out of steps may have up to 50 meV left. The size correction (after Kumagai and Oba) uses a static permittivity of 10.1 to 11.1 by axis, from our DFT code's perturbation theory with r²SCAN. That functional gives this crystal a direct gap of only 0.48 eV, so the permittivity is a rough one, from a coarse k-mesh that avoids the points of high symmetry.", "VASP then ran HSE06 on two of the defect's structures and on the perfect cell, with the atoms held. Those are the states that were stable in r²SCAN or might become so, and the hybrid hasn't tested any other charge. The valence-band top is the perfect cell's highest level, moved by r²SCAN's step from its k-point to the true top, and the gap of 1.6 eV is HSE06's by our DFT code.", "As the Fermi level rises through the gap, the defect's charge goes from +1 to 0. (+1/0) is shallow: no deeper state of its electron was found, and a hydrogen-like model with a calculated band mass of 0.13 free-electron masses binds it by roughly 0.017 eV. No negative state was found to be stable in the gap.", "Counting from the valence-band top, the study from r²SCAN's energies, in the same gap, has (+1/0) shallow, about 0.017 eV from the conduction-band bottom by a hydrogen-like model.", "At a charge of +1, it has 4 O at 1.80 Å, where Zn had 4 O at 1.97 Å.", "In HSE06 some of the charge is in a band at a charge of 0, so that state is left out.", "At a charge of −1 the extra electrons spread widely from each of the search's usual starting structures that settled in PBEsol, whose conduction band lies too low. So four distorted starting structures were relaxed again at a k-point where that band lies 0.91 eV higher. None gave a settled structure with those electrons localised in the gap. A DX centre isn't ruled out.", "These further numbers aren't settled. A state at a charge of 0 isn't counted, since some of the charge is in a band. If it is counted, then by HSE06's own states, at +1 and 0, (+1/0) lies 0.57 eV inside the conduction band. The energy of so spread an electron depends on the cell. At its one k-point, the perfect crystal's lowest empty level lies 0.95 eV above the conduction-band bottom, and the electron gains up to 0.15 eV by exchange with itself.", "The remaining notes are on the crystal's structure and ground state.", "Learned potentials relaxed some other structures of this formula and put them higher, and DFT didn't calculate them, so one may still be lower."], "on_the_method": {"known_error": "Twenty donors' levels were 0.13 eV from measured ones on average, but the eight deeper than 0.1 eV were 0.3 off and the worst 1.2."}}, "run_times": {"this_property": ["Our DFT code, r²SCAN single point (16 atoms, 48 k-points): 11 s on 4 vCPUs (AMD EPYC).", "Our DFT code, HSE06 single point (16 atoms, 90 k-points): 1.8 min on 16 vCPUs (AMD EPYC).", "Our DFT code, r²SCAN single point with band energies (16 atoms, 108 k-points, bands at 4 k-points): 20 s on 4 vCPUs (AMD EPYC).", "Our DFT code, r²SCAN DFPT permittivity and Born charges with their ground state (16 atoms, 32 k-points): 2.6 min on 16 vCPUs (AMD EPYC).", "Our DFT code, r²SCAN DFPT Γ-point phonons with their ground state (16 atoms, 32 k-points): 14 min on 16 vCPUs (AMD EPYC).", "pydefect, finite-size charge corrections, 10 runs: 2 to 3 s each on 4 vCPUs, summing to 22 s.", "Its runs, timed or not, include those on the perfect crystal, and the semilocal search for the defect's structures."]}}